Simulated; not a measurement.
{"property": "XPS core-level shifts at a defect", "host": "quartz-type GeO₂", "formula": "GeO2", "space_group": "P3_121", "defect": "Y on a site of Ge next to Y on a site of Ge", "symbol": "Y_Ge–Y_Ge(0)", "charge": 0, "series": ["Core-level shifts of Y in quartz-type GeO₂", "Core-level shifts of the host's atoms around a guest on a site of Ge next to Y on a site of Ge in quartz-type GeO₂"], "method": "Every value is calculated by DFT, and not measured, in the plane-wave PAW program VASP 6.6.1. The cell has 126 sites, on a lattice from r²SCAN in our DFT code, with one mean-value k-point, a cutoff of 410 eV, a finer grid for the density than usual and the PAW files Ge_d_GW, O and Y_sv. The start is the lowest state of this charge in an earlier search of many sites, shapes and spins, in r²SCAN and HSE06. Its relaxation is in the meta-GGA r²SCAN, as a closed shell. That state's bonds, charges and core levels are used to choose at most three atoms, within 5.5 Å of the defect. On that structure, r²SCAN, the screened hybrid HSE06 and the GGA PBEsol give each one's binding energy as the difference of two total energies (ΔSCF), without and with a whole core hole. Its electron leaves the cell, the valence electrons relax, and the atoms and the other core electrons are held. The hole has no spin, and there is no spin–orbit coupling. Such an energy holds a constant of the PAW file, so only its shift is given, from a reference in the same supercell. Our own code aligns each cell with the perfect one by its far atoms' core levels, and takes out the potential of a charged defect's images, as Kumagai and Oba's point charges (Phys. Rev. B 89, 195205) in the crystal's calculated static permittivity. Bader charges are from critic2, with the smooth valence density summed in the whole density's basins, so they can differ from all-electron ones. The warm-ups start from neutral atoms' density, which in a charged cell draws a harmless warning from VASP's mixer (BRMIX).", "definitions": "A positive shift is to a higher binding energy. It's that between two peaks of one sample, with one Fermi level, in the limit of few defects. A defect that moves the Fermi level also moves all the peaks together, which isn't counted. A charged defect's own potential is counted, with no screening by free carriers or by a nearby defect of the other sign. The initial-state part is from the Kohn–Sham core level in the ground state, and the screening part is the rest, which is negative where the electrons screen the hole better than at the reference. The final state is the one that an SCF with a closed shell reached, and there are no satellites, widths or intensities. Few atoms lie beside a dilute defect, so a shift doesn't show that its peak could be seen. A small v is a vacancy.", "lab_check": "This method missed its lab check, whose mark was a mean miss of 25%. On 36 shifts of a host's atom with one or two known bonds changed, r²SCAN's mean miss was 0.63 eV, or 56% of the measured shifts' mean size (59% in HSE06 and 52% in PBEsol). Of the 34 that were measured at 0.3 eV or more, it gave 33 the right sign and 1 almost no shift, but it gave the smaller shift of Si–H in silicon the wrong sign. All are lines of O, C, Si, Ge or As, so no metal's line was checked, and none was measured at a lone defect in a bulk crystal. They are of the same bond at a surface, at an interface or in a film, where its strain, screening and charge differ. Our shift was too large in 13 of the 14 where our defect was charged (mostly O–H), and too small in 15 of the 22 where it was neutral. On 6 shifts between two forms of a guest, mostly in heavily doped or implanted samples, r²SCAN's mean miss was 2.55 eV (89%), with every sign right. Most of that miss is from two shifts in SiO₂ between forms of opposite charge, which it made about 2.5 times too large.", "known_error": "In our tests in r²SCAN, a cell about twice as large moved 35 shifts at 16 charged defects by a mean 0.02 eV (1.5% of their mean size) and at most 0.08, and 12 shifts at 6 neutral ones by a mean 0.04 eV (6%) and at most 0.15, at a deep defect in silicon. A cutoff of 600 eV with harder PAW files for the light elements moved 20 shifts by a mean 0.01 eV (0.7%). Like atoms' core levels in the perfect cells differ by up to 0.04 eV, and mostly by under 0.01, so a shift of under 0.1 eV means little. Searching 61 defects again, with three times the random moves, found a lower state at 7 of their 183 stable charges (4%).", "lines": [{"line": "Y 3d", "atom": "Y3", "which": "the defect's own Y", "neighbours_in_r²SCAN": "7 O at 2.10 to 3.02 Å", "Bader_charge_in_r²SCAN_e": 2.25, "against": "the line of Y_Ge(-1) in the same crystal", "shift_eV": {"r²SCAN": 2.03, "HSE06": 2.07, "PBEsol": 1.91}, "agreement_between_methods": "The three methods agree on the sign. They span 0.16 eV, or 8% of their mean size.", "parts_in_r²SCAN_eV": {"initial_state": 2.14, "screening": -0.11}, "alignment_and_images_included_in_r²SCAN_eV": 0.6, "reference_sites_in_r²SCAN": [{"neighbours": "4 O at 2.11 to 2.12 Å", "Bader_charge_e": 2.23}]}, {"line": "Y 3d", "atom": "Y4", "which": "the defect's own Y", "neighbours_in_r²SCAN": "6 O at 2.10 to 2.85 Å", "Bader_charge_in_r²SCAN_e": 2.29, "against": "the line of Y_Ge(-1) in the same crystal", "shift_eV": {"r²SCAN": 1.25, "HSE06": 1.24, "PBEsol": 1.23}, "agreement_between_methods": "The three methods agree on the sign. They span 0.02 eV, or 2% of their mean size.", "parts_in_r²SCAN_eV": {"initial_state": 1.28, "screening": -0.03}, "alignment_and_images_included_in_r²SCAN_eV": 0.6, "reference_sites_in_r²SCAN": [{"neighbours": "4 O at 2.11 to 2.12 Å", "Bader_charge_e": 2.23}]}, {"line": "O 1s", "atom": "O1", "which": "part of the defect itself, on no site of O's own or sharing one", "neighbours_in_r²SCAN": "1 O at 1.47 Å, 1 Ge at 1.81 Å and 1 Y at 2.52 Å", "Bader_charge_in_r²SCAN_e": -0.74, "against": "the line of O in the perfect crystal", "note": "With the hole the lowest empty level lies only 0.08 eV in r²SCAN and 0.02 eV in PBEsol above the highest filled one, at this k-point. So some charge may have fallen towards that hole, or another final state may lie close by, and this shift is less sure.", "shift_eV": {"r²SCAN": 1.72, "HSE06": 1.82, "PBEsol": 1.66}, "agreement_between_methods": "The three methods agree on the sign. They span 0.16 eV, or 9% of their mean size.", "parts_in_r²SCAN_eV": {"initial_state": 1.83, "screening": -0.11}, "alignment_and_images_included_in_r²SCAN_eV": 0.09, "reference_sites_in_r²SCAN": [{"neighbours": "2 Ge at 1.75 to 1.76 Å", "Bader_charge_e": -1.26}]}], "structure_in_r²SCAN": {"shape": "One O lies between the sites, with 1 O at 1.47 Å, 1 Ge at 1.81 Å and 1 Y at 2.52 Å. One O lies between the sites, with 1 Ge at 1.73 Å and 2 Y at 2.24 to 2.28 Å. One Y lies between the sites, with 7 O at 2.10 to 3.02 Å. One Y lies 0.76 Å from a 4-fold site of Ge, with 6 O at 2.10 to 2.85 Å. A 4-fold site of Ge is empty, 2.97 Å from the O, 1.42 Å from the O and 1.40 Å from the Y. A 2-fold site of O is empty, 1.30 Å from the O, 1.55 Å from the O and 1.43 Å from the Y. A 2-fold site of O is empty, 3.81 Å from the O, 1.36 Å from the O and 3.06 Å from the Y. Of the host's other atoms, these have drawn apart: Ge–O from 1.74 to 2.61 Å.", "largest_force_eV_per_Å": 0.02, "nearest_and_most_shifted_atoms": {"columns": "atom, x, y and z (Å from the defect's middle), Bader charge (e), and initial-state shift (eV; Ge 2p, O 1s and Y 3d) from its own site in the perfect crystal, or for one of the defect's own atoms from its reference", "rows": ["O1 -1.315 2.036 0.053 -0.74 +1.83", "O2 -0.070 -0.106 0.647 -1.33 -0.66", "Y3 0.446 0.849 -1.313 +2.25 +2.14", "Y4 1.051 -2.085 0.848 +2.29 +1.28", "O5 -2.290 3.058 0.469 -0.61 +1.59", "Ge6 -1.106 0.979 1.502 +2.48 +0.04", "O7 -0.570 -0.725 -2.260 -1.29 -1.23", "O8 2.020 -0.528 -0.980 -1.31 -0.97", "O9 2.280 -3.151 -0.475 -1.29 -1.70", "O10 2.023 -2.355 2.746 -1.27 -1.60", "O11 -0.107 -3.785 1.581 -1.28 -1.66", "O12 -0.578 2.119 -3.057 -1.31 +0.74", "O13 1.553 3.055 -1.898 -1.30 +0.93", "Ge14 -2.357 4.222 -0.895 +2.50 +0.24", "O15 2.679 0.057 1.775 -1.29 -0.13", "O16 -0.345 1.867 2.786 -1.27 +0.07"]}, "references": {"Y_Ge(-1)": "One Y lies on a 4-fold site of Ge, with 4 O at 2.11 to 2.12 Å."}, "primitive_cell_Å": ["4.9873 0.0000 0.0000", "-2.4936 4.3191 0.0000", "0.0000 0.0000 5.6746"], "supercell_matrix": [[0, 1, -2], [2, -1, 0], [-3, -2, 0]], "nearest_image_Å": 12.4}, "run_times": ["r²SCAN relaxation in VASP, with core levels and a triplet's single point, 2 runs (126 atoms): 1,363 to 3,097 s each on 16 vCPUs (AMD EPYC, Intel Xeon).", "r²SCAN relaxation of the perfect cell in VASP, with core levels (126 atoms): 855 s on 16 vCPUs (AMD EPYC).", "r²SCAN single point in VASP, and its Bader charges in critic2, 3 runs (126 atoms): 417 to 512 s each on 16 vCPUs (AMD EPYC, Intel Xeon).", "r²SCAN single points without a core hole and with each, in VASP, from a semilocal warm-up, 3 runs (126 atoms): 599 to 1,303 s each on 16 vCPUs (AMD EPYC).", "HSE06 single point without a core hole, in VASP, from a semilocal warm-up, 3 runs (126 atoms): 1,327 to 1,866 s each on 16 vCPUs (AMD EPYC, Intel Xeon).", "HSE06 single point with a core hole, in VASP, from a semilocal warm-up, 5 runs (126 atoms): 1,363 to 1,567 s each on 16 vCPUs (AMD EPYC, Intel Xeon).", "PBEsol single points without a core hole and with each, in VASP, from a semilocal warm-up, 3 runs (126 atoms): 282 to 1,420 s each on 16 vCPUs (AMD EPYC).", "PBEsol single point without a core hole, in VASP, from a semilocal warm-up (126 atoms): 123 s on 16 vCPUs (AMD EPYC)."]}